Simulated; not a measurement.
{"formula": "Sr6N3H2I", "space_group": "P-3m1", "property": "effective masses", "method": {"name": "r²SCAN without spin–orbit coupling or phonons, as the bare bands' conductivity masses, averaged over each edge's carriers at 300 K", "program": "The DFT code and BoltzTraP2 26.3.1", "known_error": "We have no test on bands as narrow as its holes', whose masses depend strongly on the functional, and whose real carriers often hop as small polarons, while in our tests the electrons' masses of 12 semiconductors were 8% off HSE06's."}, "notes": ["A carrier's mass is the harmonic mean over directions.", "The distance to the next band is the least at one k-point, among the states within 0.1 eV of the edge.", "Spin–orbit coupling on its heavy atoms can change the masses markedly.", "Values are capped at 50 mₑ. A heavier mass is only rough, and the interpolation's noise can make it far too light.", "The remaining notes are on the crystal's structure and ground state.", "The gap in r²SCAN is typically 20 to 30% too narrow, by our tests."], "values": {"electron_mass_mₑ": 0.96, "electron_masses_by_direction_mₑ": {"in the ab plane": 0.81, "along c": 1.6}, "electron_density_of_states_mass_mₑ": 1.9, "effective_density_of_conduction_states_at_300_K_per_cm3": 6.4e+19, "conduction_bottom_at": "M", "distance_to_the_next_conduction_band_eV": 0.07, "hole_mass_mₑ": 18, "hole_masses_by_direction_mₑ": {"in the ab plane": 12, "along c": "over 50"}, "hole_density_of_states_mass_mₑ": 31, "effective_density_of_valence_states_at_300_K_per_cm3": 4.2e+21, "valence_top_at": "M", "distance_to_the_next_valence_band_eV": 0.0}, "structure": {"cell": {"a": 3.886, "c": 20.344}, "sites": [["Sr", "2c", 0, 0, 0.2403], ["Sr", "2d", "1/3", "2/3", 0.0659], ["Sr", "2d", "1/3", "2/3", 0.6279], ["N", "1a", 0, 0, 0], ["N", "2d", "1/3", "2/3", 0.3063], ["H", "2d", "1/3", "2/3", 0.8469], ["I", "1b", 0, 0, 0.5]], "relaxed_in": "r²SCAN", "starting_structure": "a calculated one, made by putting other elements into a structure from the Materials Project or the Crystallography Open Database and relaxing it with the learned potential PET-OMat"}, "ground_state": {"method": "r²SCAN", "program": "dft", "energy_above_hull_meV_per_atom": 11, "magnetic_order": "none"}, "notes_on_the_results": {"notes": ["Holes, whose edge lies at M: 12.3 mₑ in the ab plane and 140 along c, with a harmonic mean of 17.7. Their density-of-states mass, with all bands and valleys, is 30.5 mₑ. At the edge's own wavevector, the next band lies 0.01 eV lower. Among the states within 0.1 eV of the edge, that vertical distance falls to zero."]}, "run_times": {"this_property": ["r²SCAN single point with band energies (12 atoms, 36 k-points, bands at 32 k-points): 14 s on 4 vCPUs (Intel Xeon).", "r²SCAN single point with band energies, 4 runs (12 atoms, 36 k-points): from 11 s (bands at 169 k-points) to 28 s (bands at 320 k-points) on 16 vCPUs (Intel Xeon), summing to 63 s.", "BoltzTraP2, band interpolation and Boltzmann transport (12 atoms, 12 bands, 365 irreducible k-points): 5 s on 4 vCPUs (Intel Xeon).", "Together these used 18 vCPU-minutes."]}}